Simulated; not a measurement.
{"formula": "GdWO4Br", "space_group": "P-1", "property": "electric field gradients and quadrupole couplings", "method": {"name": "r²SCAN", "program": "dft", "known_error": "In our tests on 74 crystals, none a known magnet or with a U, 83 quadrupole couplings lay typically 10% from the measured ones, but small ones can be far off, and in four salts with nearly degenerate d orbitals Fe's Mössbauer splittings were mostly 1.6 to 3 times too large."}, "notes": ["The gradients are for atoms at rest. Vzz is the tensor's principal value of largest size. A coupling is the size of eQVzz/h, for the isotope's tabulated quadrupole moment Q (Stone, IAEA, INDC(NDS)-0833, 2021). A site's number counts its element's sites in the structure's order.", "Spin–orbit coupling is left out, which can move the gradients at and beside Gd and W. In our tests it moved some heavy elements' by next to nothing, and Bi's in Bi₂Se₃ by over half.", "The gradient at Gd1 and Gd2 is less sure than the known error says: in our tests on three metals, Gd's was 0.4 to 1.6 times the measured one.", "We haven't compared a gradient at W1 and W2 with measurement, so the known error doesn't cover it.", "The gradients are those of the magnetic state, whose order, uneven filling of the orbitals or slight distortion can give a site a gradient or an asymmetry that the structure's symmetry forbids. Where it makes a site's atoms differ, the largest is given. An NQR line leaves out the hyperfine field of that order, which would split it.", "The remaining notes are on the crystal's structure and ground state.", "The gap in r²SCAN is typically 20 to 30% too narrow, by our tests.", "r²SCAN can choose the wrong magnetic order, or give one to a crystal that really has none."], "caution": "Some of these results are doubtful; see the notes after them.", "structure": {"cell": {"a": 6.968, "b": 7.311, "c": 11.032, "alpha": 104.19, "beta": 107.91, "gamma": 93.75}, "sites": [["Gd", "2i", 0.1185, 0.3432, 0.2332], ["Gd", "2i", 0.1573, 0.1157, 0.7318], ["W", "2i", 0.2274, 0.8147, 0.133], ["W", "2i", 0.2694, 0.5904, 0.6261], ["O", "2i", 0.099, 0.013, 0.1803], ["O", "2i", 0.1316, 0.6425, 0.1985], ["O", "2i", 0.1577, 0.7871, 0.7007], ["O", "2i", 0.1606, 0.7323, 0.9592], ["O", "2i", 0.164, 0.5065, 0.4503], ["O", "2i", 0.2231, 0.4081, 0.6981], ["O", "2i", 0.4654, 0.3488, 0.332], ["O", "2i", 0.5054, 0.1241, 0.7944], ["Br", "2i", 0.2395, 0.0004, 0.4799], ["Br", "2i", 0.313, 0.2841, 0.0201]], "relaxed_in": "r²SCAN", "starting_structure": "a calculated one from the Materials Project"}, "values": {"sites": {"Gd1": {"Vzz_1e21_V_per_m2": -13.3, "asymmetry": 0.98, "isotope": "155Gd", "quadrupole_coupling_size_MHz": 410, "highest_NQR_line_MHz": 235}, "Gd2": {"Vzz_1e21_V_per_m2": -13.8, "asymmetry": 0.73, "isotope": "155Gd", "quadrupole_coupling_size_MHz": 423, "highest_NQR_line_MHz": 229}, "W1": {"Vzz_1e21_V_per_m2": 16.8, "asymmetry": 0.13}, "W2": {"Vzz_1e21_V_per_m2": -13.1, "asymmetry": 0.77}, "O1": {"Vzz_1e21_V_per_m2": -3.43, "asymmetry": 0.8, "isotope": "17O", "quadrupole_coupling_size_MHz": 2.12, "highest_NQR_line_MHz": 0.581}, "O2": {"Vzz_1e21_V_per_m2": -3.26, "asymmetry": 0.48, "isotope": "17O", "quadrupole_coupling_size_MHz": 2.02, "highest_NQR_line_MHz": 0.581}, "O3": {"Vzz_1e21_V_per_m2": 3.1, "asymmetry": 0.77, "isotope": "17O", "quadrupole_coupling_size_MHz": 1.92, "highest_NQR_line_MHz": 0.527}, "O4": {"Vzz_1e21_V_per_m2": 1.93, "asymmetry": 0.8, "isotope": "17O", "quadrupole_coupling_size_MHz": 1.19, "highest_NQR_line_MHz": 0.326}, "O5": {"Vzz_1e21_V_per_m2": 2.76, "asymmetry": 0.56, "isotope": "17O", "quadrupole_coupling_size_MHz": 1.71, "highest_NQR_line_MHz": 0.485}, "O6": {"Vzz_1e21_V_per_m2": 2.53, "asymmetry": 0.85, "isotope": "17O", "quadrupole_coupling_size_MHz": 1.57, "highest_NQR_line_MHz": 0.425}, "O7": {"Vzz_1e21_V_per_m2": 2.07, "asymmetry": 0.85, "isotope": "17O", "quadrupole_coupling_size_MHz": 1.28, "highest_NQR_line_MHz": 0.347}, "O8": {"Vzz_1e21_V_per_m2": -2.41, "asymmetry": 0.97, "isotope": "17O", "quadrupole_coupling_size_MHz": 1.49, "highest_NQR_line_MHz": 0.397}, "Br1": {"Vzz_1e21_V_per_m2": 8.29, "asymmetry": 0.2, "Vzz_axis": "towards a neighbouring O", "isotope": "79Br", "quadrupole_coupling_size_MHz": 61.9, "highest_NQR_line_MHz": 31.1}, "Br2": {"Vzz_1e21_V_per_m2": 11.8, "asymmetry": 0.13, "Vzz_axis": "at 19° to its shortest bond (to Gd)", "isotope": "79Br", "quadrupole_coupling_size_MHz": 88.0, "highest_NQR_line_MHz": 44.1}}}, "ground_state": {"method": "r²SCAN", "program": "dft", "energy_above_hull_meV_per_atom": 0, "magnetic_order": "ferrimagnetic", "kind_of_order_is_decided_in_this_method": false}, "notes_on_the_results": {"notes": ["By Löwdin's projections, Br1's p orbital along the axis of Vzz holds 1.75 electrons, and the two across it 1.85 each on average; Br2's p orbital along the axis of Vzz holds 1.74 electrons, and the two across it 1.88 each on average. These counts move charge from anions to cations, so they compare only between sites with like neighbours, and to about 0.03 electron. In our tests an imbalance of under 0.2 electron followed the gradient poorly.", "Where the asymmetry is near 1, Vzz's sign and axis say little.", "The remaining notes are on the crystal's structure and ground state.", "The magnetic order is undecided, since the lowest states are too close to rank with confidence. Its opposed Gd moments are equal, as in an antiferromagnet, and it counts as ferrimagnetic only because no symmetry relates their sites."]}, "run_times": {"this_property": ["r²SCAN single point with electric field gradients (28 atoms, 84 k-points, spin-polarised): 89 s on 16 vCPUs (AMD EPYC).", "r²SCAN single point (28 atoms, 84 k-points, spin-polarised): 1.8 min on 16 vCPUs (AMD EPYC).", "Together these used 52 vCPU-minutes."]}}